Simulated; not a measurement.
{"formula": "Y4Cu3Ga", "space_group": "Pmm2", "property": "orbital make-up of the electronic states", "method": {"name": "r²SCAN, with Löwdin's projections of the states", "program": "our DFT code", "known_error": "In our tests on 61 crystals, our DFT code and VASP agreed within 0.05 eV on a centre and 1 point on a share nine times in ten, but another choice of orbitals often changes a share by 10 to 60% of itself, and typically moves a centre by 0.1 eV, or by 0.3 for an early metal's d and 0.7 for a metal's p."}, "notes": ["Our DFT code projects the states on free atoms' orbitals, made orthogonal by Löwdin's method, and our own script averages over energy, so counts and shares are approximate.", "A shell's centre is the mean energy of the middle 80% of its filled states, over all its element's atoms, and its marks are the means around their 10% and 90% points. Its count includes its share of the bonds, so a formally empty shell has one too.", "Energies are from the Fermi level, and states are counted down to −12 eV, or −17 for Y 4d, Ga 4s and Ga 4p. A shell may have gaps between its marks, so its centre is a mean and needn't be a level. Weight in a distant band can pull a mark far out, and the centre too.", "Densities of states are of both spins, and are converged to about 5%, except beside narrow peaks and in dips. Those at the Fermi level are averaged over about 0.1 eV, so beside a steep edge they take in its tail.", "The rest of the states lies in shells that aren't named, such as most elements' outer s, or in no orbital, as between the atoms. Most metals' empty p shells aren't projected on, so their neighbours' counts and shares take in part of that weight.", "The d shell of Y is wide enough to take in part of the neighbours' states, so its weight in the filled states and at the Fermi level can be too high."], "caution": "The crystal's structure or ground state is in some doubt; see the notes after the results.", "values": {"filled_shells": {"Y 4d": {"electrons_per_atom": 2.1, "centre_eV": -1.76, "lower_mark_eV": -4.4, "upper_mark_eV": -0.2}, "Cu 3d": {"electrons_per_atom": 9.7, "centre_eV": -3.29, "lower_mark_eV": -3.8, "upper_mark_eV": -2.8}, "Ga 4s": {"electrons_per_atom": 1.2, "centre_eV": -6.36, "lower_mark_eV": -7.5, "upper_mark_eV": -2.8}, "Ga 4p": {"electrons_per_atom": 2.6, "centre_eV": -1.86, "lower_mark_eV": -4.1, "upper_mark_eV": -0.3}}, "states_at_the_fermi_level_per_eV_per_atom": 0.76, "mean_states_per_eV_per_atom_in_ranges_from_the_fermi_level": {"−1.5 to 0 eV": 0.65, "−0.3 to 0 eV": 0.91, "0 to 0.3 eV": 0.82, "0 to 1.5 eV": 0.89}, "shares_at_the_fermi_level_percent": {"Y 4d": 65, "Ga 4p": 10, "Cu 3d": 4, "the rest": 21}, "states_at_the_fermi_level_per_eV_per_atom_of_its_element": {"Y 4d": 0.99, "Cu 3d": 0.074, "Ga 4s": 0.021, "Ga 4p": 0.64}}, "structure": {"cell": {"a": 3.783, "b": 4.405, "c": 10.644}, "sites": [["Y", "1a", 0, 0, 0], ["Y", "1b", 0, 0.5, 0.297], ["Y", "1c", 0.5, 0, 0.5081], ["Y", "1d", 0.5, 0.5, 0.7803], ["Cu", "1a", 0, 0, 0.7122], ["Cu", "1b", 0, 0.5, 0.5782], ["Cu", "1c", 0.5, 0, 0.2154], ["Ga", "1d", 0.5, 0.5, 0.0734]], "relaxed_in": "r²SCAN", "starting_structure": "a calculated one from the Alexandria database"}, "ground_state": {"method": "r²SCAN", "program": "our DFT code", "energy_above_hull_meV_per_atom": 38, "magnetic_order": "ferrimagnetic", "kind_of_order_is_decided_in_this_method": false}, "notes_on_the_results": {"notes": ["Within 1.5 eV of the Fermi level the density of states, per eV and atom and averaged over about 0.1 eV, is highest (1.05) at +0.95 eV. Within 1.5 eV of the Fermi level it is lowest (0.44) at −1.25 eV.", "The remaining notes are on the crystal's structure and ground state.", "The magnetic order is undecided, since a rougher run with opposed spins, which are slight within the atomic spheres, ended near or below parallel spins and wasn't followed up. DFT often gives a metal weak moments that the real one lacks, so this one's may not be real."]}, "run_times": {"this_property": ["Our DFT code, r²SCAN single point with density of states (8 atoms, 288 k-points, 1,785-point k-mesh for the density of states, spin-polarised): 2.7 min on 16 vCPUs (Intel Xeon)."]}}